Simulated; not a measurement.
{"formula": "SrPtZn2Sn", "space_group": "Imm2", "property": "Mössbauer parameters", "of": {"nucleus": "119Sn"}, "method": {"name": "r²SCAN", "program": "dft", "known_error": "In our tests its isomer shifts missed 27 measured ones by 0.12 mm/s on average, and its splittings were typically a quarter off, and too large for tin(II)."}, "notes": ["The parameters are for atoms at rest. Velocities are for the γ ray of 23.87 keV. The splitting has the sign of eQVzz, for the excited level's tabulated quadrupole moment Q of −132 mb (Stone, IAEA, INDC(NDS)-0833, 2021).", "The isomer shift is against CaSnO₃ or SnO₂, from the density at the nucleus by a straight line that is fitted to the measured shifts of 27 sites. How well it ranks similar crystals hasn't been tested.", "Spin–orbit coupling is left out, which can move the gradients at and beside Pt and Sn. In our tests it moved some heavy elements' by next to nothing, and Bi's in Bi₂Se₃ by over half."], "values": {"sites": {"Sn": {"isomer_shift_mm_per_s": 1.85, "quadrupole_splitting_mm_per_s": 0.69, "Vzz_1e21_V_per_m2": -7.71, "asymmetry": 0.68, "Vzz_axis": "along c"}}}, "structure": {"cell": {"a": 4.411, "b": 4.473, "c": 11.07}, "sites": [["Sr", "2a", 0, 0, 0], ["Pt", "2a", 0, 0, 0.3828], ["Zn", "2a", 0, 0, 0.6083], ["Zn", "2b", 0, 0.5, 0.7605], ["Sn", "2b", 0, 0.5, 0.2507]], "relaxed_in": "r²SCAN", "starting_structure": "a calculated one from the Alexandria database"}, "ground_state": {"method": "r²SCAN", "program": "dft", "energy_above_hull_meV_per_atom": 79, "magnetic_order": "none"}, "notes_on_the_results": {"notes": ["By Löwdin's projections, Sn's valence shell holds 1.51 s and 3.34 p electrons, of which the p orbital along the axis of Vzz holds 1.11 electrons, and the two across it 1.11 each on average. These counts move charge from anions to cations, so they compare only between sites with like neighbours, and to about 0.03 electron. In our tests an imbalance of under 0.2 electron followed the gradient poorly. In a few test crystals an s electron was worth about +3.6 mm/s of shift, and a p electron −0.4."]}, "run_times": {"this_property": ["r²SCAN single point with electric field gradients (5 atoms, 3,840 k-points): 30 s on 16 vCPUs (AMD EPYC).", "r²SCAN single point with electric field gradients (5 atoms, 1,600 k-points): 38 s on 4 vCPUs (AMD EPYC).", "r²SCAN single point (5 atoms, 864 k-points): 35 s on 4 vCPUs (AMD EPYC).", "Together these used 13 vCPU-minutes."]}}